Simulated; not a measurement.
{"formula": "Ca3Al2P4", "space_group": "C2/c", "property": "point defect", "of": {"defect": "Si on Al's site"}, "method": {"name": "DD-RSH-CAM supercell at one k-point, with the atoms held where r²SCAN left them after a search in PBEsol, and corrected for its size", "program": "VASP 6.6.1, with our DFT code for the band gap and the permittivities, and pydefect 0.10.1 for the correction", "known_error": "Seventeen donors' levels were 0.19 eV from measured ones on average, but the six deeper than 0.1 eV were 0.4 off and the worst 1.7."}, "notes": ["Charges from +1 to −1 were calculated, in a supercell of 54 atoms whose images lie 9.8 Å apart. There, at one mean-value k-point, away from Γ, VASP relaxed twelve defect structures with PBEsol, and then, with r²SCAN, the best at each charge that the defect held. A relaxation stops, often at its first step in the second functional, once it is predicted to gain under 4 meV more in the first or 8 meV in the second, and that gain is counted. One that runs out of steps may have up to 50 meV left. The size correction (after Kumagai and Oba) uses a static permittivity of 14 to 22 by axis.", "VASP then ran DD-RSH-CAM on four of the defect's structures and on the perfect cell, with the atoms held. Those are the states that were stable in r²SCAN or might become so, and the hybrid hasn't tested any other charge. The valence-band top is the perfect cell's highest level, moved by r²SCAN's step from its k-point to the true top, and the gap of 2.1 eV is DD-RSH-CAM's by our DFT code. DD-RSH-CAM's share of exact exchange falls from 100% at short range to 13% at long range, which is the inverse of the crystal's electronic permittivity, and is half way between at 0.4 Å.", "Only the nearest neighbours are listed, so longer bonds may be left out.", "The remaining notes are on the crystal's structure and ground state.", "The gap in r²SCAN is typically 20 to 30% too narrow, by our tests."], "caution": "Some of these results are doubtful; see the notes after them.", "structure": {"cell": {"a": 12.631, "b": 9.821, "c": 6.46, "beta": 90.39}, "sites": [["Ca", "4e", 0, 0.0986, 0.25], ["Ca", "8f", 0.1206, 0.3708, 0.972], ["Al", "8f", 0.2037, 0.124, 0.5892], ["P", "8f", 0.1136, 0.3281, 0.4765], ["P", "8f", 0.1558, 0.0859, 0.9359]], "relaxed_in": "r²SCAN", "starting_structure": "a calculated one from the Materials Project"}, "values": {"host_band_gap_eV": 2.12, "stable_charges": [1, 0, -1], "further_charges_may_be_stable": true, "transition_levels": [{"charges": "+1/0", "above_valence_band_eV": 1.94, "below_conduction_band_eV": 0.18}, {"charges": "0/-1", "above_valence_band_eV": 1.95, "below_conduction_band_eV": 0.17}]}, "ground_state": {"method": "r²SCAN", "program": "our DFT code", "energy_above_hull_meV_per_atom": 0, "magnetic_order": "none"}, "notes_on_the_results": {"notes": ["As the Fermi level rises through the gap, the defect's charge goes from +1 to 0, then −1. (+1/0) lies 1.94 eV above the valence-band top and 0.18 eV below the conduction-band bottom. (0/−1) lies 1.95 eV above the valence-band top and 0.17 eV below the conduction-band bottom.", "Counting from the valence-band top, the study from r²SCAN's energies, in HSE06's gap of 1.9 eV, has (+1/0) at 1.69 eV. That puts (+1/0) 0.24 eV below HSE06's conduction-band bottom. That study's energy at a charge of 0 isn't plain r²SCAN's, whose self-interaction tends to spread a carrier. The trapped electron's energy is taken from its orbital, as calculated in the same structure without that carrier. Not all of that study's levels are settled.", "At a charge of +1, it has 4 P at 2.25 to 2.30 Å, where Al had 4 P at 2.35 to 2.41 Å. At a charge of 0, with one unpaired electron and 32% of the atoms' spin on one Si, it has 4 P at 2.26 to 2.39 Å, where Al had 4 P at 2.35 to 2.41 Å. At a charge of −1, it has 3 P at 2.25 to 2.31 Å, where Al had 4 P at 2.35 to 2.41 Å (of which 1 P is now 2.92 Å away).", "No starting structure put a second electron into the first one's distortion, so a state with two may lie lower than any here, which would deepen its level or add one.", "The charge 0 is stable by only 0.01 eV, which is within this method's error, so it may not be stable at all."]}, "run_times": {"this_property": ["Our DFT code, r²SCAN DFPT permittivity and Born charges with their ground state (18 atoms, 48 k-points, further k-points of its own for the field's response): 70 s on 16 vCPUs (AMD EPYC).", "Our DFT code, RPA@r²SCAN dielectric matrix at one q-point with its ground state (18 atoms, 2 k-points, 1,671 empty bands, 150 eV screening cutoff): 50 s on 16 vCPUs (AMD EPYC).", "Our DFT code, DD-RSH-CAM single point (18 atoms, 36 k-points): 3.0 min on 16 vCPUs (AMD EPYC).", "Our DFT code, DD-RSH-CAM's screened stand-in single point with band energies (18 atoms, 36 k-points, bands at 1 k-point): 2.1 min on 16 vCPUs (AMD EPYC).", "Our DFT code, r²SCAN single point (18 atoms, 24 k-points): 9 s on 4 vCPUs (Intel Xeon Platinum 8375C).", "Our DFT code, HSE06 single point with band energies (18 atoms, 36 k-points, bands at 1 k-point): 3.3 min on 16 vCPUs (AMD EPYC).", "Our DFT code, r²SCAN single point with band energies (18 atoms, 50 k-points, bands at 4 k-points): 17 s on 4 vCPUs (Intel Xeon 6975P-C).", "Our DFT code, r²SCAN DFPT Γ-point phonons, permittivity and Born charges with their ground state (18 atoms, 48 k-points, further k-points of its own for the field's response): 5.5 min on 4 vCPUs (Intel Xeon 6975P-C).", "pydefect, finite-size charge corrections, 21 runs: 2 to 3 s each on 4 vCPUs (AMD EPYC), summing to 60 s.", "Its runs, timed or not, include those on the perfect crystal, and the semilocal search for the defect's structures."]}}